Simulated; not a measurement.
{"formula": "Ca2Ti7O16", "space_group": "R-3", "property": "barrier to an ion's migration", "of": {"ion": "Ca", "charge": 2, "mechanism": "interstitial", "path": "the easiest"}, "method": {"name": "a search for hops in the learned potential PET-MAD, which gave no path to be calculated in r²SCAN", "program": "UPET 0.3.1 and ASE 3.30", "known_error": "For insulators' own interstitials we have compared only four barriers with measurements, and plain r²SCAN was 0.2 to 0.4 eV too low for F in three fluorites, and 0.06 for Ag in AgBr."}, "notes": ["The search ran in the learned potential PET-MAD, in a supercell of 100 atoms that repeats every 10.8 Å, with the crystal's lattice held. The interstitial and its saddles were then relaxed again in a cell of 200 atoms (12.1 Å), whose energies are given. The potential has no notion of charge.", "Within one search, any second potential only recalculates the energies, with no atom moved, and its figures aren't given here.", "The remaining notes are on the crystal's structure and ground state.", "The gap in r²SCAN is typically 20 to 30% too narrow, by our tests."], "structure": {"cell": {"a": 6.033, "c": 24.752}, "sites": [["Ca", "6c", 0, 0, 0.3327], ["Ti", "3a", 0, 0, 0], ["Ti", "18f", 0.0006, 0.3767, 0.1157], ["O", "6c", 0, 0, 0.2341], ["O", "6c", 0, 0, 0.428], ["O", "18f", 0.0087, 0.7285, 0.9573], ["O", "18f", 0.0186, 0.7327, 0.1367]], "relaxed_in": "r²SCAN", "starting_structure": "a guess, made by putting other elements into another crystal's structure, and relaxing or resizing it with learned potentials"}, "values": {"barrier_eV": null}, "ground_state": {"method": "r²SCAN", "program": "dft", "energy_above_hull_meV_per_atom": 43, "magnetic_order": "none"}, "notes_on_the_results": {"notes": ["No barrier is given, since in the learned potential PET-MAD the extra Ca takes a site of Ti and pushes that atom out, which would then move on in its place.", "The interstitial can rest in several forms. Form A is at (0.26, 0.33, 0.21), with 7 O at 2.13 to 2.38 Å and 3 Ti at 2.67 to 3.10 Å (1 atom of Ti has moved 2.4 Å). Form B, which is 0.33 eV higher, is at (0.00, 0.00, 0.11), with 6 O at 2.15 to 2.27 Å and 4 Ti at 2.70 to 2.82 Å. Form C, which is 1.13 eV higher, is at (0.33, 0.03, 0.61), with 7 O at 2.12 to 2.30 Å, 4 Ti at 2.72 to 2.87 Å and 2 Ca at 2.68 Å.", "Energies are counted from the interstitial's lowest form. The interstitial's lowest hops are one from form C to form C, in which 2 atoms move together, by 2.33 and 2.31 Å, with its saddle at 2.57 eV; one from form C to form C, of 3.07 Å, at 3.16 eV; one from form C to form C, in which 2 atoms move together, by 2.31 and 2.31 Å, at 3.27 eV; one from form C to form C, in which 2 atoms move, but not in step, by 2.33 and 2.31 Å, at 3.32 eV; another from form C to form C, in which 2 atoms move, but not in step, by 2.33 and 2.31 Å, at 3.86 eV. Of 34 candidate hops, 9 were followed to a saddle, and 4 of those proved to be several hops in a row.", "As the potential relaxes them, without DFT, the hops that it followed to a saddle cross the crystal in the ab plane at 3.16 eV, which fails a check and may be far off. That figure doesn't count as a value. Halfway along, and roughly relaxed by the potential in the smaller cell, 2 hops whose saddles weren't reached lie at 1.35 eV and 1.58 eV. The search broke down there, so that is no result. Every barrier, place, length and energy here, but the perfect crystal's, comes from structures that the learned potential relaxed and DFT didn't."]}, "run_times": {"this_property": ["The learned potential PET-MAD, relaxations and nudged elastic bands for an interstitial's hops, then single points of the smaller cell in PET-OMat (101 atoms, at least 9 paths, minima and saddles relaxed again with 201 atoms): 5.1 h on 16 vCPUs (AMD EPYC)."]}}